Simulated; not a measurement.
{"series": "A radical breaks one of a surface atom's bonds (the etchant: Cl; the surface: Si(100)-(2×1), with one Cl on each dimer atom; the site: 1; the atom's end groups: Cl; the atom's bonds to the solid: 3; the atom that the radical attacks: the reacting one; the O atoms in its back bonds: 2; the kind of bond: one to the solid)", "what_changes": "the bond", "about": "These values are gathered from the members' own records, and the series may have further members that aren't given here. A pair of members is compared in the methods that have both. The methods disagree on it if two put it in opposite orders, each by more than any stated margin, and it's otherwise too close to tell if one is within that margin. Signs are counted likewise. A percentage is null where the mean size is within the margin. Agreement between methods doesn't show that they're right.", "quantities": [{"quantity": "the adsorption energy, in eV", "methods_and_checks": ["Plane-wave PAW DFT on slabs in the DFT code, with no zero-point terms. A learned potential proposed the structures, r²SCAN+rVV10 converged them, and any other method is a single point on those. For five abstractions of H from silanes and germane by H or Br atoms in the gas, whose measured activation energies are 0.03 to 0.22 eV, r²SCAN+rVV10 and HSE06-D3(BJ) gave no barrier, and CCSD(T) on r²SCAN+rVV10's paths was 67% too low, so all missed our mark. The highest step of one atom's removal didn't predict the measured activation energies of eight whole etches of Si and SiO₂, and missed our mark. Three of those, all by halogens or their atoms, had a stage for which no path to a stable product was found, and the other five were off by 0.8 eV on average (about 80%). RPBE has no dispersion term, so can put a state that dispersion binds, as it does a large adsorbed molecule, far too high. The methods' agreement is therefore also counted without it. A value “on a cluster” is a hybrid's on the slab, corrected to the named method on a cluster that is cut from it, and so isn't independent of that hybrid's."], "members": [{"member": "to *O (a back bond)", "note": "Its own record lists a doubt. One of its states has partly filled levels, and so no true spin state. ", "r²SCAN+rVV10": -0.31, "HSE06-D3(BJ)": -0.21, "rev-vdW-DF2": -0.44, "RPBE": -0.09, "ωB97M-V on a cluster": -0.18}, {"member": "to *SiCl (a dimer bond)", "note": "Its own record lists a doubt.", "r²SCAN+rVV10": -0.31, "CCSD(T) on a cluster": -0.17, "HSE06-D3(BJ)": -0.21, "rev-vdW-DF2": -0.43, "RPBE": -0.07, "ωB97M-V on a cluster": -0.19}], "agreement": {"margin": 0.03, "all methods but RPBE and ωB97M-V on a cluster and CCSD(T) on a cluster": {"on_each_member's_sign": {"agree": 2, "disagree": 0}, "on_each_pair's_order": {"agree": 0, "disagree": 0, "too_close_to_tell": 1}}, "all methods": {"on_each_member's_sign": {"agree": 2, "disagree": 0}, "on_each_pair's_order": {"agree": 0, "disagree": 0, "too_close_to_tell": 1}}, "HSE06-D3(BJ) against r²SCAN+rVV10": {"on_each_member's_sign": {"agree": 2, "disagree": 0}, "on_each_pair's_order": {"agree": 0, "disagree": 0, "too_close_to_tell": 1}, "mean_difference": 0.1, "mean_absolute_difference_as_percent_of_the_mean_size": 32.3, "mean_absolute_difference_in_changes_between_members_as_percent_of_their_mean_size": null}, "rev-vdW-DF2 against r²SCAN+rVV10": {"on_each_member's_sign": {"agree": 2, "disagree": 0}, "on_each_pair's_order": {"agree": 0, "disagree": 0, "too_close_to_tell": 1}, "mean_difference": -0.125, "mean_absolute_difference_as_percent_of_the_mean_size": 40.3, "mean_absolute_difference_in_changes_between_members_as_percent_of_their_mean_size": null}, "RPBE against r²SCAN+rVV10": {"on_each_member's_sign": {"agree": 2, "disagree": 0}, "on_each_pair's_order": {"agree": 0, "disagree": 0, "too_close_to_tell": 1}, "mean_difference": 0.23, "mean_absolute_difference_as_percent_of_the_mean_size": 74.2, "mean_absolute_difference_in_changes_between_members_as_percent_of_their_mean_size": null}, "ωB97M-V on a cluster against r²SCAN+rVV10": {"on_each_member's_sign": {"agree": 2, "disagree": 0}, "on_each_pair's_order": {"agree": 0, "disagree": 0, "too_close_to_tell": 1}, "mean_difference": 0.125, "mean_absolute_difference_as_percent_of_the_mean_size": 40.3, "mean_absolute_difference_in_changes_between_members_as_percent_of_their_mean_size": null}}}]}